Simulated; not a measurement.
{"formula": "LiCe2Br6", "space_group": "C2/m", "property": "magnetic ground state among collinear orders", "method": {"name": "r²SCAN+rVV10", "program": "dft", "known_error": "On compounds of Ce, Yb and the actinides in our tests, it told rightly whether a magnet has a net moment or is an antiferromagnet in 29 of 41, and gave moments to 30 of 43 that have no magnetic order. Its competing phases and elements may have used any of our builds. Put on one zero, their energies agreed within 0.13 meV per atom in nine of ten, but about one magnetic run in fifty ended in another state."}, "notes": ["The moments are spins alone, and a site's is that within a sphere whose radius is about 0.4 of its atom's shortest bond.", "r²SCAN leaves the 4f electron of trivalent Ce at the Fermi level, which can make an insulator a metal. A partly filled 4f shell has several states in r²SCAN, and a calculation can end in one that is up to 0.1 eV per atom above the lowest.", "Beside the open 4f shell of trivalent Ce, Eu or Yb, the gap in r²SCAN+rVV10 usually opens at the 4f levels, and was 4 to 8 times too narrow in our tests on five oxides.", "The moment on Ce is the spin alone, without the orbital moment, which opposes the spin and is usually larger."], "caution": "Some of these results are doubtful; see the notes after them.", "values": {"magnetic_order": "ferromagnetic", "kind_of_order_is_decided_in_this_method": false, "net_moment_μB_per_formula_unit": 3.0, "magnetisation_T": 0.13, "site_moments_μB": {"Ce": 1.33}, "list_of_orders_from_another_structure_or_filling": [{"order": "spins opposed in half of the Ce–Ce pairs at 4.03 Å, 1/4 at 4.83 Å, 3/4 at 6.69 Å and half at 6.79 Å", "energy_meV_per_magnetic_atom": -25}, {"order": "spins opposed in none of the Ce–Ce pairs at 4.03 Å, none at 4.83 Å, all at 6.69 Å and none at 6.79 Å", "energy_meV_per_magnetic_atom": -0.9}, {"order": "parallel spins", "energy_meV_per_magnetic_atom": 0}, {"order": "spins opposed in none of the Ce–Ce pairs at 4.03 Å, none at 4.83 Å, none at 6.69 Å and all at 6.79 Å", "energy_meV_per_magnetic_atom": 0.6}, {"order": "spins opposed in all of the Ce–Ce pairs at 4.03 Å, half at 4.83 Å, half at 6.69 Å and all at 6.79 Å", "energy_meV_per_magnetic_atom": 13.0}]}, "structure": {"cell": {"a": 12.808, "b": 4.006, "c": 11.554, "beta": 110.7}, "sites": [["Li", "2a", 0, 0, 0], ["Ce", "4i", 0.3144, 0, 0.7024], ["Br", "4i", -0.0066, 0, 0.2367], ["Br", "4i", 0.207, 0, 0.1084], ["Br", "4i", 0.3532, 0, 0.4542]], "relaxed_in": "r²SCAN+rVV10", "starting_structure": "a calculated one from the Alexandria database"}, "ground_state": {"method": "r²SCAN+rVV10", "program": "dft", "energy_above_hull_meV_per_atom": 65}, "notes_on_the_results": {"notes": ["By their coarse meshes of k-points, the list's energies can be several meV off.", "The magnetic order is undecided, since the lowest states are too close to rank with confidence. One of them has opposed spins and no net moment, and the values are for another.", "This is the lowest state found from 17 collinear starts. The list's distances and energies, per Ce, are from rougher runs with fewer k-points, on the structure to which parallel spins first relaxed. With the two compared states relaxed and with the full k-points, the best other state (spins opposed in none of the pairs at 4.03 Å, all at 4.83 Å, none at 6.69 Å and all at 6.79 Å) lies 0.7 meV per Ce higher. The list leaves out further states, from +1.9 up.", "Parallel spins gain 45 meV per Ce by a distortion that changes the crystal's symmetry, to which an opposed order led, and the comparison allows for that. Much of that gain may come from another filling of the f orbitals, and not from the atoms' moves.", "A distortion to a lower symmetry shifts atoms by up to 0.07 Å, which is averaged out in the structure that is given. Before that averaging, Ce has 7 Br at 3.01 to 3.08 Å.", "The list is from before parallel spins gained 45 meV per Ce, so its differences hold much of that gain, and aren't couplings of the spins."]}}